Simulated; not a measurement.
{"formula": "BaNi4O8", "space_group": "R-3m", "property": "core-level binding energy in X-ray photoemission", "of": {"line": "Ba 3d5/2"}, "method": {"name": "HSE06 without the valence electrons' spin–orbit coupling, with a core electron taken out of one atom in a supercell of 78 atoms, and the valence electrons relaxed (ΔSCF)", "program": "dft", "known_error": "In our tests without moments, this calculation in HSE06 put 15 measured lines of elements past Ti too low by 0.4 to 2.8 eV, and in our runs it put the 3d lines of Ba and Cs about 5 eV below estimates that add r²SCAN's shift to the metal's measured line, so only differences between one element's crystals should be set against measurements."}, "notes": ["The spins were started in the crystal's antiferromagnetic order, but without its U.", "Counted from the valence band's top, an energy tells as much of that top as of the atom's charge, and a spectrum that is counted from the Fermi level would lie higher.", "The energies are the calculation's own, with no measured line to set their scale. In the supercell, the DFT code's search for a lower state of the electrons was off. Satellites, vibrations and surfaces are left out.", "The remaining notes are on the crystal's structure and ground state.", "In our tests on oxides of divalent Mn or Ni, the gap in r²SCAN with a U was mostly too narrow, by up to 1.8 eV.", "r²SCAN+U can choose the wrong magnetic order, or give one to a crystal that really has none."], "structure": {"cell": {"a": 5.674, "c": 19.099}, "sites": [["Ba", "3a", 0, 0, 0], ["Ni", "3b", 0, 0, 0.5], ["Ni", "9d", 0.5, 0, 0.5], ["O", "6c", 0, 0, 0.2168], ["O", "18h", 0.1565, 0.8435, 0.1151]], "relaxed_in": "r²SCAN+U (U = 2.4 eV on Ni)", "starting_structure": "a calculated one from the Materials Project"}, "values": {"binding_energy_from_the_valence_band_top_eV": 774.38, "counted_from": "the valence band's top"}, "ground_state": {"method": "r²SCAN+U", "program": "dft", "energy_above_hull_meV_per_atom": 48, "magnetic_order": "antiferromagnetic"}, "notes_on_the_results": {"notes": ["The same calculation in plain r²SCAN gives 778.18 eV. Part of that difference is the core's own, and alike in all of the element's crystals.", "The hole leaves the supercell charged. The DFT code adds 0.32 eV for its periodic images, with the electrons' permittivity of 3.4 to 8.0 that it gives in PBEsol+U."]}, "run_times": {"this_property": ["HSE06 single point (26 atoms, 24 k-points, spin-polarised): 9.8 min on 16 vCPUs (AMD EPYC).", "PBEsol+U DFPT permittivity and Born charges with their ground state (26 atoms, 98 k-points, 128-point k-mesh for the field's response in a reduced basis, spin-polarised): 11 min on 32 vCPUs (AMD EPYC).", "pydefect, image-charge correction: 1 s on 4 vCPUs (Intel Xeon).", "HSE06 ΔSCF core-level binding energy from a ground state and a core-hole run (78 atoms, 8 k-points, spin-polarised): 2.3 h on 32 vCPUs (Intel Xeon).", "r²SCAN+U single point (26 atoms, 24 k-points, spin-polarised): 24 s on 4 vCPUs (AMD EPYC).", "r²SCAN single point (26 atoms, 24 k-points, spin-polarised): 67 s on 4 vCPUs (AMD EPYC).", "r²SCAN ΔSCF core-level binding energy from a ground state and a core-hole run (78 atoms, 8 k-points, spin-polarised): 5.5 min on 16 vCPUs (AMD EPYC).", "Together these used 84 vCPU-hours."]}}